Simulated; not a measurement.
{"formula": "Ba2CoReO6", "space_group": "Fm-3m", "property": "magnetic ordering temperature, exchange couplings and magnons", "method": {"name": "r²SCAN linear response, with a classical Monte Carlo", "program": "The DFT code and UppASD 6.0.2", "known_error": "On insulators it came within a fifth of the measured ordering temperature for 10 of 16 in our first test, but within a quarter for only 3 of 11 in a second, where it gave 0.5 to 5 times the measured one."}, "notes": ["The spins are turned slightly, with all the electrons free to relax, and the energy is mapped on E = −Σ J e·e over pairs of unit vectors, so a positive J favours parallel spins.", "The response is on a k-mesh of 216 points, with 112 empty bands and a smearing of 0.05 eV.", "Moments on 4d and 5d elements, here Re, often shrink when they're turned far, which this model leaves out. Of the insulators on which we first tested this response against measurement, only one had such spins.", "The response leaves out the U with which the crystal was relaxed.", "The Curie–Weiss temperature is much rougher than an ordering temperature, and can have the wrong sign where couplings compete.", "A coupling's neighbours are the number of such pairs that an atom of its first site has, on average.", "The values leave out spin–orbit coupling.", "The remaining notes are on the crystal's structure and ground state.", "The magnetic orders were compared without spin–orbit coupling, which is strong on Re, and can change which is lowest.", "r²SCAN+U can choose the wrong magnetic order, or give one to a crystal that really has none."], "caution": "Some of these results are doubtful; see the notes after them.", "structure": {"cell": {"a": 8.095}, "sites": [["Ba", "8c", 0.25, 0.25, 0.25], ["Co", "4a", 0, 0, 0], ["Re", "4b", 0.5, 0.5, 0.5], ["O", "24e", 0.2625, 0, 0]], "relaxed_in": "r²SCAN+U (U = 2.3 eV on Co)", "starting_structure": "a calculated one from the Materials Project"}, "values": {"curie_temperature_K": 171, "mean_field_temperature_K": 272, "curie_weiss_temperature_K": -344, "model_keeps_the_order": true, "magnon_bandwidth_meV": null, "mean_spins_with_what_they_induce_μB": {"Co": 2.63, "Re": 0.63}, "chief_couplings": [{"pair": "Co–Re", "distance_Å": 4.05, "neighbours": 6, "spins": "opposed", "J_meV": -12.8}, {"pair": "Co–Co", "distance_Å": 5.72, "neighbours": 6, "spins": "parallel", "J_meV": -4.1}, {"pair": "Co–Co", "distance_Å": 5.73, "neighbours": 6, "spins": "parallel", "J_meV": -4.1}, {"pair": "Co–Co", "distance_Å": 8.1, "neighbours": 6, "spins": "parallel", "J_meV": -2.3}, {"pair": "Re–Re", "distance_Å": 5.72, "neighbours": 6, "spins": "parallel", "J_meV": 2.7}, {"pair": "Re–Re", "distance_Å": 5.73, "neighbours": 6, "spins": "parallel", "J_meV": 2.1}]}, "measured": ["The measured magnetic order is antiferromagnetic (quoted by Park et al., Journal of Magnetics, 2007).", "A real order can be non-collinear, or repeat over a longer distance than any of the few arrangements that are calculated."], "ground_state": {"method": "r²SCAN+U", "program": "dft", "energy_above_hull_meV_per_atom": 12, "magnetic_order": "ferrimagnetic"}, "notes_on_the_results": {"notes": ["In this calculation it has a gap of only 0.09 eV. That is judged on a k-mesh, between whose points so narrow a gap may close.", "All of one atom's couplings add up to: Co +11.2, Re +103 meV. In such a sum each counts as positive where it favours this order. The model fades them out between 7 and 14 Å, and each sum is of the faded ones, though the chief couplings are given whole. In the model, parallel spins lie 72 meV per spin above this order, with the structure held.", "This order isn't quite stable in the model, but cooling it in UppASD finds nothing that is lower by a thousandth of its energy.", "The order's stiffness depends on distant couplings, which fade out of the model between 7 and 14 Å, so the Monte Carlo's figure is rough. Couplings that oppose this order cancel 38% of those that favour it. The Monte Carlo's figure is sensitive to errors in that share. In a ferrimagnet the Curie–Weiss temperature describes only the susceptibility far above the transition, and says little about the transition itself.", "Since this order isn't stable in the model, it has no magnons.", "With the same couplings, quantum spins that all had one S would have mean-field and Curie–Weiss temperatures (S + 1)/S times as large as these classical ones. But the model's moments differ in size, and if the real spins do too, no such factor holds.", "The remaining notes are on the crystal's structure and ground state.", "The lowest calculated mixture of competing phases rests on the fitted energy of Co, with which that metal's compounds are usually off by 0.1 eV for each of its atoms, and seldom by over 0.3. Alloys and other metal-rich compounds of Co are left out in r²SCAN+U, and one of them might lower the mixture.", "The crystal has moments on Re, which has no U, and in our tests on such compounds so narrow a gap in r²SCAN+U was typically a seventh of HSE06's."]}, "run_times": {"this_property": ["r²SCAN single point (10 atoms, 5×5×5 k-mesh, spin-polarised, light settings): 19 s on 4 vCPUs (AMD EPYC).", "r²SCAN single point with exchange couplings (10 atoms, 6×6×6 k-mesh, spin-polarised): 6.8 min on 4 vCPUs (AMD EPYC).", "UppASD, classical Heisenberg Monte Carlo temperature scan with the model's ground state (2 spins and 172 couplings per cell, supercells of some thousands of spins): 19 s on 16 vCPUs (AMD EPYC).", "Together these used 33 vCPU-minutes."]}}